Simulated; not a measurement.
{"formula": "Mg31ZnO32", "space_group": "Pm-3m", "property": "orbital make-up of the electronic states", "method": {"name": "r²SCAN, with Löwdin's projections of the states", "program": "our DFT code", "known_error": "In our tests on 61 crystals, our DFT code and VASP agreed within 0.05 eV on a centre and 1 point on a share nine times in ten, but another choice of orbitals often changes a share by 10 to 60% of itself, and typically moves a centre by 0.1 eV, or by 0.3 for an early metal's d and 0.7 for a metal's p."}, "notes": ["Our DFT code projects the states on free atoms' orbitals, made orthogonal by Löwdin's method, and our own script averages over energy, so counts and shares are approximate.", "A shell's centre is the mean energy of the middle 80% of its filled states, over all its element's atoms, and its marks are the means around their 10% and 90% points. Its count includes its share of the bonds, so a formally empty shell has one too.", "What a shell has below the lowest energy that is counted, as in the 2s bands of N, O and F, is left out, so its count can be short.", "In our tests against measurement (in arXiv:1505.05245 and arXiv:2007.11150), r²SCAN put the d states of Zn and Cd 1.6 to 3.2 eV too high.", "Energies are from the valence-band top, and states are counted down to −12 eV, or −17 for Zn 3d. A shell may have gaps between its marks, so its centre is a mean and needn't be a level. Weight in a distant band can pull a mark far out, and the centre too.", "The shares of the highest filled and the lowest empty state are means over any states that are degenerate with them. Those within 0.3 eV can differ, since a flatter band nearby can outweigh that state.", "The remaining notes are on the crystal's structure and ground state.", "The gap in r²SCAN is typically 20 to 30% too narrow, by our tests."], "caution": "Some of these results are doubtful; see the notes after them.", "structure": {"cell": {"a": 8.413}, "sites": [["Mg", "1a", 0, 0, 0], ["Mg", "3c", 0, 0.5, 0.5], ["Mg", "3d", 0.5, 0, 0], ["Mg", "12i", 0, 0.2501, 0.2501], ["Mg", "12j", 0.5, 0.2501, 0.2501], ["Zn", "1b", 0.5, 0.5, 0.5], ["O", "6e", 0.2499, 0, 0], ["O", "6f", 0.2472, 0.5, 0.5], ["O", "8g", 0.2502, 0.2502, 0.2502], ["O", "12h", 0.2498, 0.5, 0]], "relaxed_in": "r²SCAN", "starting_structure": "a guess, made by putting other elements into another crystal's structure, and relaxing or resizing it with learned potentials"}, "values": {"filled_shells": {"Zn 3d": {"electrons_per_atom": 10.0, "centre_eV": -4.13, "lower_mark_eV": -4.7, "upper_mark_eV": -1.8}, "O 2p": {"electrons_per_atom": 5.5, "centre_eV": -1.97, "lower_mark_eV": -4.0, "upper_mark_eV": -0.6}}, "shares_within_0.3_eV_of_the_valence_band_top_percent": {"O 2p": 88, "Zn 3d": 10, "the rest": 2}, "shares_within_0.3_eV_of_the_conduction_band_bottom_percent": {"O 2p": 5, "the rest": 95}, "shares_of_the_highest_filled_state_percent": {"O 2p": 87, "Zn 3d": 11, "the rest": 2}, "shares_of_the_lowest_empty_state_percent": {"O 2p": 2, "the rest": 98}}, "ground_state": {"method": "r²SCAN", "program": "our DFT code", "energy_above_hull_meV_per_atom": 3, "magnetic_order": "none"}, "notes_on_the_results": {"notes": ["The rest of the states lies in shells that aren't named, such as most elements' outer s, or in no orbital, as between the atoms. At the conduction-band bottom it is so large that the named shells are a poor description. Most metals' empty p shells aren't projected on, so their neighbours' counts and shares take in part of that weight."]}, "run_times": {"this_property": ["Our DFT code, r²SCAN single point with density of states (64 atoms, 3×3×3 k-mesh, 7×7×7 k-mesh for the density of states): 42 s on 16 vCPUs (AMD EPYC)."]}}